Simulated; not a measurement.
{"formula": "AgCuCoF6", "space_group": "P-31c", "property": "relaxed structure and formation energy", "method": {"name": "r²SCAN+U (U = 2.3 eV on Co)", "program": "dft", "known_error": "On oxides and halides with a U in our tests, it missed measured formation enthalpies by 0.03 eV per atom and volumes by 1% on average. Its competing phases and elements may have used any of our builds. Put on one zero, their energies agreed within 0.13 meV per atom in nine of ten, but about one magnetic run in fifty ended in another state."}, "notes": ["A learned potential took the relaxation's first steps, and DFT finished it. No distortion of lower symmetry was looked for, except any that an order of spins or orbitals brings, so the crystal may be unstable against one.", "The hull is built from a list of measured and predicted phases of these elements, in the same method. Most of those were relaxed by a learned potential and then loosely by DFT, which in a few left the potential's cell as it was.", "The energies of the metals with a U, and of O₂, F₂ and Cl₂, each have a shift that is fitted to measured formation enthalpies.", "In our tests on fluorides of Cr and Co, the method favoured the metal's higher valence by about 0.2 eV per metal atom, which bears on the energy above the hull.", "The formation energy is relative to fcc Ag, fcc Cu, Co's fitted energy and F₂'s fitted energy.", "Our list of phases has no other structure of this formula, so none was compared.", "r²SCAN+U can choose the wrong magnetic order, or give one to a crystal that really has none."], "caution": "Some of these results are doubtful; see the notes after them.", "structure": {"cell": {"a": 5.227, "c": 9.845}, "sites": [["Ag", "2b", 0, 0, 0], ["Cu", "2c", "1/3", "2/3", 0.25], ["Co", "2d", "2/3", "1/3", 0.25], ["F", "12i", -0.0153, 0.3496, 0.6435]], "relaxed_in": "r²SCAN+U (U = 2.3 eV on Co)", "before_relaxation": {"source": "a calculated one from the Alexandria database", "space_group": "P-31c", "cell": {"a": 5.235, "c": 10.158}, "sites": [["Ag", "2b", 0, 0, 0], ["Cu", "2c", "1/3", "2/3", 0.25], ["Co", "2d", "2/3", "1/3", 0.25], ["F", "12i", 0.0266, 0.3771, 0.6472]]}}, "values": {"formation_energy_eV_per_atom": -1.839, "energy_above_hull_meV_per_atom": 18, "band_gap_eV": 0.42, "gap_is_direct": true, "least_direct_gap_eV": 0.42, "density_g_per_cm3": 4.91, "volume_Å3_per_atom": 12.94, "magnetic_order": "antiferromagnetic", "kind_of_order_is_decided_in_this_method": false, "net_moment_μB_per_formula_unit": 0.0, "dimensions_of_bonding": 3, "is_polar": false, "nearest_neighbours_Å": {"Cu–F": 1.93, "Co–F": 2.04, "Ag–F": 2.34}, "neighbours": {"Ag": "6 F at 2.34 Å [AgF₆ octahedron]", "Cu": "6 F at 1.93 Å [CuF₆ octahedron, angles 84 to 93°]", "Co": "6 F at 2.04 Å [CoF₆ octahedron, angles 78 to 96°]", "F": "1 Cu at 1.93 Å, 1 Co at 2.04 Å (Cu–F–Co 99°) and 1 Ag at 2.34 Å"}, "shortest_distances_of_other_pairs_Å": {"Cu–Co": 3.02, "Ag–Cu": 3.89, "Ag–Co": 3.89}, "lowest_mixture_of_other_formulas": [{"formula": "Ag3CuF8", "space_group": "R-3m", "share_of_atoms": 0.444, "formation_energy_eV_per_atom": -1.481, "structure_is_by_analogy": true}, {"formula": "CoF2", "space_group": "P4_2/mnm", "share_of_atoms": 0.333, "formation_energy_eV_per_atom": -2.363, "structure_is_from": "the Materials Project"}, {"formula": "CuF2", "space_group": "P2_1/c", "share_of_atoms": 0.222, "formation_energy_eV_per_atom": -1.847, "structure_is_from": "the Materials Project"}], "energy_above_that_mixture_meV_per_atom": 18}, "notes_on_the_results": {"notes": ["Through its 6 F, Ag shares corners with 6 Cu and 6 Co. Through its 6 F, Cu shares edges with 3 Co, and corners with 6 Ag. Through its 6 F, Co shares edges with 3 Cu, and corners with 6 Ag.", "The magnetic order is undecided, since the lowest states are too close to rank with confidence.", "The gap depends on the order: in r²SCAN+U and on the same k-points, another state, with a net moment of 5.0 μB per formula unit, has a gap that is 0.26 eV narrower.", "Occupations of the d shells' natural orbitals, out of 1 for each spin, with U = 2.3 eV on Co: Co, majority 1.00 × 5 and minority 0.97 × 2, 0.10 × 2, 0.03.", "The electrons with a U may settle in several states, and this is the lowest that a search found in this cell.", "The band gap is direct, at a point near k = (0.33, 0.33, 0.4). The valence bands are as high at a point near k = (0.4, 0, 0), to within 0.01 eV. The conduction bands are as low at a point near k = (0.33, 0.33, 0.09), to within 0.01 eV. Here k is in the reciprocal axes of the conventional cell.", "The crystal has moments on Cu, which has no U, and in our tests on such compounds the gap in r²SCAN+U was typically a third of HSE06's."]}, "run_times": {"relaxation_and_ground_state": ["The learned potential PET-OMat, first guess at the structure, which DFT may not use (18 atoms): 8 s on 4 vCPUs (AMD EPYC).", "r²SCAN+U single point, 6 runs (18 atoms): from 19 s to 69 s (both of those: 48 k-points, spin-polarised) on 4 vCPUs (AMD EPYC), summing to 4.9 min.", "r²SCAN+U single point, 22 runs (spin-polarised): from 13 s (18 atoms, 96 k-points, light settings) to 1.8 min (72 atoms, 24 k-points, light settings) on 16 vCPUs (AMD EPYC), summing to 14 min.", "r²SCAN+U search for the lowest filling of the orbitals, 2 runs (18 atoms, 12 k-points, spin-polarised, light settings): 8.4 to 17 min each on 4 vCPUs (AMD EPYC).", "r²SCAN+U search for the lowest filling of the orbitals (18 atoms, 12 k-points, spin-polarised, light settings): 3.8 min on 16 vCPUs (Intel Xeon).", "r²SCAN+U relaxation, 6 runs (spin-polarised): from 31 s (18 atoms, 180 k-points, 2 steps) to 4.3 min (36 atoms, 90 k-points, 5 steps) on 16 vCPUs (AMD EPYC), summing to 10 min.", "r²SCAN+U relaxation, 14 runs (spin-polarised): from 35 s (18 atoms, 108 k-points, 7 steps) to 10 min (18 atoms, 180 k-points, 24 steps) on 16 vCPUs (Intel Xeon), summing to 41 min.", "r²SCAN+U single point, 2 runs (spin-polarised): 6.4 min (18 atoms, 384 k-points) and 7.9 min (36 atoms, 64 k-points, light settings) on 16 vCPUs (Intel Xeon).", "r²SCAN+U single point, 8 runs (spin-polarised, light settings): from 19 s (18 atoms, 24 k-points) to 2.0 min (36 atoms, 64 k-points) on 16 vCPUs (Intel Xeon), summing to 8.7 min.", "r²SCAN+U single point with band energies, 3 runs (18 atoms, 160 k-points, spin-polarised): from 53 s (bands at 72 k-points) to 2.5 min (bands at 164 k-points) on 16 vCPUs (Intel Xeon), summing to 4.8 min.", "Together these used 28 vCPU-hours."]}}